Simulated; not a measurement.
{"formula": "Ca2Pd3AlSi4", "space_group": "P-4m2", "property": "plasma frequency and Fermi velocity", "method": {"name": "r²SCAN", "program": "The DFT code and BoltzTraP2 26.3.1", "known_error": "In our tests on 28 metals, its plasma frequencies missed the measured ones by 13% in the median and were mostly too high, most of all in the magnets Fe and FeSn, at 1.7 and 2.6 times the measured."}, "notes": ["BoltzTraP2 interpolated the bands from 288 irreducible k-points. The sums over the Fermi surface are at 300 K, without spin–orbit coupling. The plasma frequency is Drude's, unscreened. All electrons are taken to have one mean free path λ, which isn't calculated. Correlations that make electrons heavier are left out."], "structure": {"cell": {"a": 4.085, "c": 10.52}, "sites": [["Ca", "2g", 0, 0.5, 0.2535], ["Pd", "1a", 0, 0, 0], ["Pd", "2g", 0, 0.5, 0.6262], ["Al", "1b", 0.5, 0.5, 0], ["Si", "1c", 0.5, 0.5, 0.5], ["Si", "1d", 0, 0, 0.5], ["Si", "2g", 0, 0.5, 0.8569]], "relaxed_in": "r²SCAN", "starting_structure": "a calculated one from the Alexandria database"}, "values": {"plasma_frequency_eV": 5.1, "rms_fermi_velocity_1e5_m_per_s": 7.09, "resistivity_times_mean_free_path_1e-16_ohm_m2": 13.9, "lowest_plasma_frequency_eV": 3.82, "highest_plasma_frequency_eV": 5.63, "resistivity_times_mean_free_path_along_best_axis_1e-16_ohm_m2": 11.7, "resistivity_times_mean_free_path_along_worst_axis_1e-16_ohm_m2": 22.1}, "ground_state": {"method": "r²SCAN", "program": "dft", "energy_above_hull_meV_per_atom": 50, "magnetic_order": "none"}, "notes_on_the_results": {"notes": ["The plasma frequency is 5.63 eV in the ab plane and 3.82 along c, with a root mean square of 5.10. On their own k-mesh, these sums have 0.35 states per eV and atom at the Fermi level.", "The resistivity times λ is 11.7 × 10⁻¹⁶ Ω m² in the ab plane and 22.1 along c, with a harmonic mean of 13.9."]}, "run_times": {"this_property": ["r²SCAN single point with band energies (10 atoms, 256 k-points, bands at 50 k-points): 23 s on 4 vCPUs (AMD EPYC).", "r²SCAN single point with band energies, 4 runs (10 atoms, 256 k-points): from 10 s (bands at 288 k-points) to 18 s (bands at 320 k-points) on 16 vCPUs (AMD EPYC), summing to 56 s.", "BoltzTraP2, band interpolation and Boltzmann transport, 3 runs (10 atoms, 6 bands): from 7 s (50 irreducible k-points) to 7 s (288 irreducible k-points) on 4 vCPUs (AMD EPYC), summing to 21 s.", "Together these used 18 vCPU-minutes."]}}